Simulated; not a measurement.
{"formula": "PtP2", "space_group": "Pnnm", "property": "spin–orbit splittings at the band edges", "method": {"name": "r²SCAN with spin–orbit coupling", "program": "dft", "known_error": "In our tests on 11 semiconductors with no atom heavier than tellurium, r²SCAN's split-off energies were typically 5% under the measured ones (in Carrier and Wei, arXiv:cond-mat/0403409), while its gaps are usually too narrow, and its spin splittings have had only one test against measurement (Sakano et al., arXiv:1205.3005)."}, "notes": ["The bands, and so the gap, were made self-consistent with spin–orbit coupling, with no atom moved.", "The crystal has an inversion, which with time reversal keeps every level twofold, so no band's spins are split.", "Coordinates of k are in the reciprocal axes of the conventional cell."], "caution": "The crystal's structure or ground state is in some doubt; see the notes after the results.", "structure": {"cell": {"a": 4.542, "b": 5.733, "c": 3.701}, "sites": [["Pt", "2a", 0, 0, 0], ["P", "4g", 0.1938, 0.386, 0]], "relaxed_in": "r²SCAN", "starting_structure": "a calculated one from the Alexandria database"}, "values": {"r²SCAN_gap_without_the_coupling_eV": 0.17, "r²SCAN_gap_with_the_coupling_eV": 0.15, "valence_top_at": "near k = (0.39, 0, 0)", "conduction_bottom_at": "zone-boundary point k = (0, 0.5, 0.5)", "valence_spin_splitting_meV": 0, "valence_spin_splitting_coefficient_α_eV_Å": 0, "conduction_spin_splitting_meV": 0, "conduction_spin_splitting_coefficient_α_eV_Å": 0}, "ground_state": {"method": "r²SCAN", "program": "dft", "energy_above_hull_meV_per_atom": 40, "magnetic_order": "none"}, "notes_on_the_results": {"notes": ["Without the coupling, neither edge is a threefold level that lies clear of the other bands, so no split-off energy is given.", "The remaining notes are on the crystal's structure and ground state.", "The crystal lies 40 meV per atom above another structure of this formula, a measured one (COD 9015002) in space group Pa-3.", "In r²SCAN, a gap as narrow as this crystal's is often half the real one, or less."]}, "run_times": {"this_property": ["r²SCAN+SOC single point with band energies (6 atoms, 144 k-points, with a search for the band edges over many further k-points): 6 s on 16 vCPUs (AMD EPYC)."]}}